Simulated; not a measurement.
{"formula": "InAs", "space_group": "F-43m", "property": "core-level binding energy in X-ray photoemission", "of": {"line": "As 3d5/2"}, "method": {"name": "HSE06 without the valence electrons' spin–orbit coupling, with a core electron taken out of one atom in a supercell of 32 atoms, and the valence electrons relaxed (ΔSCF)", "program": "dft", "known_error": "In our tests without moments, this calculation in HSE06 put 15 measured lines of elements past Ti too low by 0.4 to 2.8 eV, so only differences between one element's crystals should be set against measurements."}, "notes": ["The hole leaves the supercell charged. The DFT code adds 0.16 eV for its periodic images, with the electrons' permittivity of 13.8 that it gives in r²SCAN.", "Counted from the valence band's top, an energy tells as much of that top as of the atom's charge, and a spectrum that is counted from the Fermi level would lie higher.", "The energies are the calculation's own, with no measured line to set their scale. In the supercell, the DFT code's search for a lower state of the electrons was off. Satellites, vibrations and surfaces are left out."], "caution": "The crystal's structure or ground state is in some doubt; see the notes after the results.", "structure": {"cell": {"a": 6.082}, "sites": [["In", "4a", 0, 0, 0], ["As", "4c", 0.25, 0.25, 0.25]], "relaxed_in": "r²SCAN+rVV10", "starting_structure": "a measured one from the Crystallography Open Database"}, "values": {"binding_energy_from_the_valence_band_top_eV": 39.75, "counted_from": "the valence band's top"}, "ground_state": {"method": "r²SCAN+rVV10", "program": "dft", "energy_above_hull_meV_per_atom": 0, "magnetic_order": "none"}, "notes_on_the_results": {"notes": ["The same calculation in plain r²SCAN gives 40.81 eV. Part of that difference is the core's own, and alike in all of the element's crystals.", "The remaining notes are on the crystal's structure and ground state.", "In r²SCAN+rVV10, a gap as narrow as this crystal's is often half the real one, or less."]}, "run_times": {"this_property": ["HSE06 single point (2 atoms, 128 k-points): 5 s on 16 vCPUs (Intel Xeon).", "r²SCAN DFPT permittivity and Born charges with their ground state (2 atoms, 8×8×8 k-mesh, 14×14×14 k-mesh for the density and further k-points of its own for the field's response): 28 s on 4 vCPUs (Intel Xeon).", "pydefect, image-charge correction: 3 s on 4 vCPUs (AMD EPYC).", "HSE06 ΔSCF core-level binding energy from a ground state and a spin-polarised core-hole run (32 atoms, 2×2×2 k-mesh): 8.6 min on 16 vCPUs (Intel Xeon).", "r²SCAN+rVV10 single point (2 atoms, 128 k-points): 5 s on 4 vCPUs (Intel Xeon).", "r²SCAN single point (2 atoms, 128 k-points): 7 s on 4 vCPUs (Intel Xeon).", "r²SCAN ΔSCF core-level binding energy from a ground state and a spin-polarised core-hole run (32 atoms, 2×2×2 k-mesh): 23 s on 16 vCPUs (Intel Xeon).", "Together these used 2.5 vCPU-hours."]}}